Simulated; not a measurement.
{"formula": "BaSr7Cu4Co4O24", "space_group": "Cm", "property": "electric field gradients and quadrupole couplings", "method": {"name": "r²SCAN+U (U = 2.3 eV on Co)", "program": "dft", "known_error": "In our tests on 74 crystals, none a known magnet or with a U, 83 quadrupole couplings lay typically 10% from the measured ones, but small ones can be far off, and in four salts with nearly degenerate d orbitals Fe's Mössbauer splittings were mostly 1.6 to 3 times too large."}, "notes": ["The gradients are those of the magnetic state, whose order, uneven filling of the orbitals or slight distortion can give a site a gradient or an asymmetry that the structure's symmetry forbids. An NQR line leaves out the hyperfine field of that order, which would split it.", "The remaining notes are on the crystal's structure and ground state.", "r²SCAN+U can choose the wrong magnetic order, or give one to a crystal that really has none.", "With a U, an order of the d orbitals can distort a crystal far more than it really does."], "caution": "Some of these results are doubtful; see the notes after them.", "values": {"sites": null}, "structure": {"cell": {"a": 10.911, "b": 10.903, "c": 7.646, "beta": 90.01}, "sites": [["Ba", "2a", 0, 0, 0], ["Sr", "2a", 0.0008, 0, 0.502], ["Sr", "2a", 0.4962, 0, 0.0006], ["Sr", "2a", 0.4957, 0, 0.5025], ["Sr", "4b", 0.2484, 0.248, 0.5023], ["Sr", "4b", 0.2485, 0.2478, 0.0001], ["Cu", "2a", 0.2486, 0, 0.2518], ["Cu", "2a", 0.2489, 0, 0.7508], ["Cu", "4b", 0.4981, 0.2496, 0.7509], ["Co", "2a", 0.7469, 0, 0.2525], ["Co", "2a", 0.7468, 0, 0.7507], ["Co", "4b", 0.498, 0.2491, 0.2525], ["O", "2a", 0.25, 0, 0.5017], ["O", "2a", 0.2542, 0, 0.0009], ["O", "2a", 0.745, 0, 0.0014], ["O", "2a", 0.7462, 0, 0.5019], ["O", "4b", 0.1255, 0.1285, 0.745], ["O", "4b", 0.1246, 0.3762, 0.7511], ["O", "4b", 0.1252, 0.379, 0.2523], ["O", "4b", 0.1269, 0.1281, 0.2561], ["O", "4b", 0.3684, 0.3769, 0.2552], ["O", "4b", 0.3687, 0.3736, 0.7456], ["O", "4b", 0.3734, 0.1241, 0.2526], ["O", "4b", 0.3751, 0.1246, 0.7501], ["O", "4b", 0.498, 0.2463, 0.0118], ["O", "4b", 0.4979, 0.2491, 0.4916]], "relaxed_in": "r²SCAN+U (U = 2.3 eV on Co)", "starting_structure": "a calculated one from the Materials Project"}, "ground_state": {"method": "r²SCAN+U", "program": "dft", "energy_above_hull_meV_per_atom": 118, "magnetic_order": "ferrimagnetic"}, "notes_on_the_results": {"notes": ["The gradients are for atoms at rest. Vzz is the tensor's principal value of largest size, in 10²¹ V/m², and η its asymmetry. C_Q is the size of eQVzz/h, for ⁶³Cu, which has spin 3/2 and Q = −220 mb (Stone, IAEA, INDC(NDS)-0833, 2021). A site's number counts its element's sites in the structure's order. None is given as a value, since a gradient at Cu didn't settle.", "At Cu1, Vzz = +1.30 along c (towards a neighbouring O) and η = 0.05, so ⁶³Cu has C_Q = 6.91 MHz and its NQR line at 3.46 MHz. A coarser mesh of k-points changes it by 17%.", "The gradient at Cu2 didn't settle, since its Vzz of about +0.16 changes by 0.04 on a coarser mesh of k-points.", "At Cu3, Vzz = +1.65 towards a neighbouring O and η = 0.53, so ⁶³Cu has C_Q = 8.79 MHz and its NQR line at 4.59 MHz. A coarser mesh of k-points changes it by 11%.", "By Löwdin's projections, Cu1's d orbitals hold 9.04 electrons, and dxy + dx²−y² − (dxz + dyz)/2 − dz² is +0.01, with z along the axis of Vzz; Cu3's d orbitals hold 9.09 electrons, and dxy + dx²−y² − (dxz + dyz)/2 − dz² is +0.07, with z along the axis of Vzz. These counts move charge from anions to cations, so they compare only between sites with like neighbours, and to about 0.03 electron. A positive imbalance makes Vzz more positive, but uneven p orbitals, which aren't counted, often outweigh it.", "Vzz at other sites: Ba +0.35 (with η = 0.83, so of unsure sign), Sr1 −0.43, Sr2 −0.82, Sr3 +0.78, Sr4 +1.73, Sr5 +1.05, Co1 +17.0, Co2 +17.2, Co3 +12.4, O1 +19.0, O2 +19.0, O3 +13.9, O4 +14.0, O5 +18.7, O6 +15.9, O7 +14.1, O8 +16.8, O9 +13.9, O10 +16.0, O11 +16.9, O12 +18.7, O13 +14.0, O14 +13.9.", "At another element's site that isn't called unsure, a coarser mesh of k-points may change the gradient by up to a quarter, or by 0.04 × 10²¹ V/m² where it is small.", "The remaining notes are on the crystal's structure and ground state.", "The crystal's structure is within 0.1 Å of space group R3m.", "The crystal's relaxation began in space group R3m with 40 atoms in the primitive cell, and didn't keep that symmetry.", "The electrons with a U may settle in several states, and this is the lowest that a search found in this cell.", "The crystal comes out as a metal with its U, which suits insulators: a U favours moments, and an order of charges or orbitals that would open a gap can be missed."]}, "run_times": {"this_property": ["r²SCAN+U single point with electric field gradients, 2 runs (40 atoms, spin-polarised): 5.6 min (128 k-points) and 8.8 min (240 k-points) on 16 vCPUs (AMD EPYC).", "r²SCAN+U single point (40 atoms, 200 k-points, spin-polarised): 10 min on 16 vCPUs (Intel Xeon).", "Together these used 6.6 vCPU-hours."]}}